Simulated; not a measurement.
{"series": "Ions by the loss of X from Ir(CO)X, in the gas", "what_changes": "the ligand X", "about": "These values are gathered from the members' own records, and the series may have further members that aren't given here. A pair of members is compared in the methods that have both. The methods disagree on it if two put it in opposite orders, each by more than any stated margin, and it's otherwise too close to tell if one is within that margin. Signs are counted likewise. A percentage is null where the mean size is within the margin. Agreement between methods doesn't show that they're right.", "quantities": [{"quantity": "the threshold at 0 K of dissociative attachment, with the electron on what is lost, in eV", "methods_and_checks": ["A threshold is the least energy that an electron has to bring for the parts at rest, with no barrier or resonance calculated, and a negative one means that the step gives out energy. Single points in PySCF, in a triple-zeta basis with diffuse functions (quadruple zeta for CCSD(T)), on ωB97X-D3(BJ) structures, with a shared spin–orbit shift and, unless the value is vertical, zero-point energy. A member may never have been made. Each ion has the lowest form that any start reached. Other isomers weren't searched for, and may lie lower. Thresholds of attachment aren't checked against measurements."], "members": [{"member": "e⁻ + IrCp(CO) → Ir(CO) + Cp⁻ (X = Cp)", "note": "The singlet of IrCp(CO) lies too close to its triplet to be sure of its spin.", "ωB97M-V": 1.39, "PBE0-D3(BJ)": 1.47, "r²SCAN-D4": 1.53, "B2GP-PLYP-D3(BJ)": 1.41, "CCSD(T)": 1.37}, {"member": "e⁻ + Ir(MeCp)(CO) → Ir(CO) + MeCp⁻ (X = MeCp, methylcyclopentadienyl)", "note": "The singlet of Ir(MeCp)(CO) lies too close to its triplet to be sure of its spin.", "ωB97M-V": 1.56, "PBE0-D3(BJ)": 1.65, "r²SCAN-D4": 1.71, "B2GP-PLYP-D3(BJ)": 1.62}, {"member": "e⁻ + Ir(EtCp)(CO) → Ir(CO) + EtCp⁻ (X = EtCp, ethylcyclopentadienyl)", "note": "The singlet of Ir(EtCp)(CO) lies too close to its triplet to be sure of its spin.", "ωB97M-V": 1.54, "PBE0-D3(BJ)": 1.63, "r²SCAN-D4": 1.67, "B2GP-PLYP-D3(BJ)": 1.59}, {"member": "e⁻ + Ir(C5Me5)(CO) → Ir(CO) + C5Me5⁻ (X = C5Me5, pentamethylcyclopentadienyl)", "note": "The singlet of Ir(C5Me5)(CO) lies too close to its triplet to be sure of its spin.", "ωB97M-V": 2.01, "PBE0-D3(BJ)": 2.1, "r²SCAN-D4": 2.16, "B2GP-PLYP-D3(BJ)": 2.21}, {"member": "e⁻ + Ir(allyl)(CO) → Ir(CO) + allyl⁻ (X = allyl, allyl)", "ωB97M-V": 2.39, "PBE0-D3(BJ)": 2.55, "r²SCAN-D4": 2.54, "B2GP-PLYP-D3(BJ)": 2.67, "CCSD(T)": 2.55}, {"member": "e⁻ + IrH(CO) → Ir(CO) + H⁻ (X = H)", "note": "The spin–orbit shift, which is only rough for a transition metal's ions, is 0.31 eV for this value.", "ωB97M-V": 1.87, "PBE0-D3(BJ)": 2.11, "r²SCAN-D4": 2.12, "B2GP-PLYP-D3(BJ)": 2.2, "CCSD(T)": 2.09}, {"member": "e⁻ + IrMe(CO) → Ir(CO) + CH3⁻ (X = Me)", "ωB97M-V": 2.19, "PBE0-D3(BJ)": 2.45, "r²SCAN-D4": 2.49, "B2GP-PLYP-D3(BJ)": 2.47, "CCSD(T)": 2.34}, {"member": "e⁻ + Ir(SiH3)(CO) → Ir(CO) + SiH3⁻ (X = SiH3, silyl)", "note": "The spin–orbit shift, which is only rough for a transition metal's ions, is 0.32 eV for this value.", "ωB97M-V": 1.27, "PBE0-D3(BJ)": 1.5, "r²SCAN-D4": 1.58, "B2GP-PLYP-D3(BJ)": 1.78, "CCSD(T)": 1.54}, {"member": "e⁻ + IrF(CO) → Ir(CO) + F⁻ (X = F)", "ωB97M-V": 0.91, "PBE0-D3(BJ)": 0.96, "r²SCAN-D4": 1.05, "B2GP-PLYP-D3(BJ)": 0.67, "CCSD(T)": 0.74}, {"member": "e⁻ + IrCl(CO) → Ir(CO) + Cl⁻ (X = Cl)", "ωB97M-V": -0.08, "PBE0-D3(BJ)": -0.01, "r²SCAN-D4": -0.05, "B2GP-PLYP-D3(BJ)": -0.25, "CCSD(T)": -0.23}, {"member": "e⁻ + IrBr(CO) → Ir(CO) + Br⁻ (X = Br)", "ωB97M-V": -0.34, "PBE0-D3(BJ)": -0.28, "r²SCAN-D4": -0.33, "B2GP-PLYP-D3(BJ)": -0.47, "CCSD(T)": -0.5}, {"member": "e⁻ + IrI(CO) → Ir(CO) + I⁻ (X = I)", "note": "The methods disagree on the spin of IrI(CO): the singlet is lower in B2GP-PLYP-D3(BJ), by up to 0.19 eV. The relaxed IrI(CO) is taken as the triplet in every method.", "ωB97M-V": -0.59, "PBE0-D3(BJ)": -0.52, "r²SCAN-D4": -0.56, "B2GP-PLYP-D3(BJ)": -0.69, "CCSD(T)": -0.76}, {"member": "e⁻ + Ir(acac)(CO) → Ir(CO) + acac⁻ (X = acac, acetylacetonato)", "ωB97M-V": 0.8, "PBE0-D3(BJ)": 0.89, "r²SCAN-D4": 1.02, "B2GP-PLYP-D3(BJ)": 0.89}, {"member": "e⁻ + Ir(hfac)(CO) → Ir(CO) + hfac⁻ (X = hfac, hexafluoroacetylacetonato)", "ωB97M-V": -0.33, "PBE0-D3(BJ)": -0.24, "r²SCAN-D4": -0.12, "B2GP-PLYP-D3(BJ)": -0.27}, {"member": "e⁻ + Ir(thd)(CO) → Ir(CO) + thd⁻ (X = thd, 2,2,6,6-tetramethyl-3,5-heptanedionato)", "ωB97M-V": 0.82, "PBE0-D3(BJ)": 0.93, "r²SCAN-D4": 1.03, "B2GP-PLYP-D3(BJ)": 0.96}, {"member": "e⁻ + Ir(Me-amd)(CO) → Ir(CO) + Me-amd⁻ (X = Me-amd, N,N'-dimethylacetamidinato)", "ωB97M-V": 1.76, "PBE0-D3(BJ)": 1.93, "r²SCAN-D4": 1.92, "B2GP-PLYP-D3(BJ)": 2.0}, {"member": "e⁻ + Ir(iPr-amd)(CO) → Ir(CO) + iPr-amd⁻ (X = iPr-amd, N,N'-diisopropylacetamidinato)", "ωB97M-V": 1.71, "PBE0-D3(BJ)": 1.87, "r²SCAN-D4": 1.85, "B2GP-PLYP-D3(BJ)": 1.97}], "agreement": {"margin": 0.05, "all methods": {"on_each_member's_sign": {"agree": 16, "disagree": 0, "too_close_to_tell": 1}, "on_each_pair's_order": {"agree": 124, "disagree": 5, "too_close_to_tell": 7}}, "PBE0-D3(BJ) against ωB97M-V": {"on_each_member's_sign": {"agree": 16, "disagree": 0, "too_close_to_tell": 1}, "on_each_pair's_order": {"agree": 129, "disagree": 0, "too_close_to_tell": 7}, "mean_difference": 0.124, "mean_absolute_difference_as_percent_of_the_mean_size": 9.8, "mean_absolute_difference_in_changes_between_members_as_percent_of_their_mean_size": 6.8}, "r²SCAN-D4 against ωB97M-V": {"on_each_member's_sign": {"agree": 16, "disagree": 0, "too_close_to_tell": 1}, "on_each_pair's_order": {"agree": 127, "disagree": 0, "too_close_to_tell": 9}, "mean_difference": 0.161, "mean_absolute_difference_as_percent_of_the_mean_size": 12.7, "mean_absolute_difference_in_changes_between_members_as_percent_of_their_mean_size": 9.0}, "B2GP-PLYP-D3(BJ) against ωB97M-V": {"on_each_member's_sign": {"agree": 17, "disagree": 0}, "on_each_pair's_order": {"agree": 125, "disagree": 5, "too_close_to_tell": 6}, "mean_difference": 0.111, "mean_absolute_difference_as_percent_of_the_mean_size": 14.7, "mean_absolute_difference_in_changes_between_members_as_percent_of_their_mean_size": 21.5}, "CCSD(T) against ωB97M-V": {"on_each_member's_sign": {"agree": 9, "disagree": 0}, "on_each_pair's_order": {"agree": 35, "disagree": 1}, "mean_difference": 0.0144, "mean_absolute_difference_as_percent_of_the_mean_size": 13.3, "mean_absolute_difference_in_changes_between_members_as_percent_of_their_mean_size": 16.2}}}, {"quantity": "the threshold at 0 K of dissociative ionisation, in eV", "methods_and_checks": ["A threshold is the least energy that an electron has to bring for the parts at rest, with no barrier or resonance calculated, and a negative one means that the step gives out energy. Single points in PySCF, in a triple-zeta basis with diffuse functions (quadruple zeta for CCSD(T)), on ωB97X-D3(BJ) structures, with a shared spin–orbit shift and, unless the value is vertical, zero-point energy. A member may never have been made. Each ion has the lowest form that any start reached. Other isomers weren't searched for, and may lie lower. The check that follows covers only the members that are marked as within it. On 16 measured thresholds of dissociative ionisation (of halomethanes, three hydrides and three carbonyls), ωB97M-V is off by a mean of 0.25 eV (2.1%), which passes the limit of 3% that was set beforehand, as do its trends."], "members": [{"member": "e⁻ + IrCp(CO) → Ir(CO)⁺ + Cp + 2 e⁻ (X = Cp)", "note": "CCSD(T) is unsure, since its triples move it by 0.62 eV for this value. The singlet of IrCp(CO) lies too close to its triplet to be sure of its spin.", "ωB97M-V": 11.58, "PBE0-D3(BJ)": 11.77, "r²SCAN-D4": 11.95, "B2GP-PLYP-D3(BJ)": 12.0, "CCSD(T)": 11.87}, {"member": "e⁻ + Ir(MeCp)(CO) → Ir(CO)⁺ + MeCp + 2 e⁻ (X = MeCp, methylcyclopentadienyl)", "note": "The singlet of Ir(MeCp)(CO) lies too close to its triplet to be sure of its spin.", "ωB97M-V": 11.57, "PBE0-D3(BJ)": 11.77, "r²SCAN-D4": 11.94, "B2GP-PLYP-D3(BJ)": 12.03}, {"member": "e⁻ + Ir(EtCp)(CO) → Ir(CO)⁺ + EtCp + 2 e⁻ (X = EtCp, ethylcyclopentadienyl)", "note": "The singlet of Ir(EtCp)(CO) lies too close to its triplet to be sure of its spin.", "ωB97M-V": 11.62, "PBE0-D3(BJ)": 11.81, "r²SCAN-D4": 11.97, "B2GP-PLYP-D3(BJ)": 12.08}, {"member": "e⁻ + Ir(C5Me5)(CO) → Ir(CO)⁺ + C5Me5 + 2 e⁻ (X = C5Me5, pentamethylcyclopentadienyl)", "note": "The singlet of Ir(C5Me5)(CO) lies too close to its triplet to be sure of its spin.", "ωB97M-V": 11.68, "PBE0-D3(BJ)": 11.87, "r²SCAN-D4": 12.05, "B2GP-PLYP-D3(BJ)": 12.28}, {"member": "e⁻ + Ir(allyl)(CO) → Ir(CO)⁺ + allyl + 2 e⁻ (X = allyl, allyl)", "note": "ωB97M-V is 0.41 eV from CCSD(T) for this value, so the main value is unsure. CCSD(T) is unsure, since its triples move it by 0.70 eV for this value.", "ωB97M-V": 11.29, "PBE0-D3(BJ)": 11.52, "r²SCAN-D4": 11.61, "B2GP-PLYP-D3(BJ)": 11.9, "CCSD(T)": 11.7}, {"member": "e⁻ + IrH(CO) → Ir(CO)⁺ + H + 2 e⁻ (X = H)", "note": "ωB97M-V is 0.44 eV from CCSD(T) for this value, so the main value is unsure. The spin–orbit shift, which is only rough for a transition metal's ions, is 0.34 eV for this value.", "ωB97M-V": 11.04, "PBE0-D3(BJ)": 11.26, "r²SCAN-D4": 11.53, "B2GP-PLYP-D3(BJ)": 11.46, "CCSD(T)": 11.49}, {"member": "e⁻ + IrMe(CO) → Ir(CO)⁺ + CH3 + 2 e⁻ (X = Me)", "note": "ωB97M-V is 0.42 eV from CCSD(T) for this value, so the main value is unsure. The spin–orbit shift, which is only rough for a transition metal's ions, is 0.31 eV for this value.", "ωB97M-V": 10.66, "PBE0-D3(BJ)": 10.95, "r²SCAN-D4": 11.09, "B2GP-PLYP-D3(BJ)": 11.18, "CCSD(T)": 11.08}, {"member": "e⁻ + Ir(SiH3)(CO) → Ir(CO)⁺ + SiH3 + 2 e⁻ (X = SiH3, silyl)", "note": "ωB97M-V is 0.47 eV from CCSD(T) for this value, so the main value is unsure. The spin–orbit shift, which is only rough for a transition metal's ions, is 0.35 eV for this value.", "ωB97M-V": 11.12, "PBE0-D3(BJ)": 11.38, "r²SCAN-D4": 11.58, "B2GP-PLYP-D3(BJ)": 11.78, "CCSD(T)": 11.6}, {"member": "e⁻ + IrF(CO) → Ir(CO)⁺ + F + 2 e⁻ (X = F)", "ωB97M-V": 12.66, "PBE0-D3(BJ)": 12.75, "r²SCAN-D4": 13.07, "B2GP-PLYP-D3(BJ)": 12.78, "CCSD(T)": 12.76}, {"member": "e⁻ + IrCl(CO) → Ir(CO)⁺ + Cl + 2 e⁻ (X = Cl)", "ωB97M-V": 11.91, "PBE0-D3(BJ)": 12.07, "r²SCAN-D4": 12.25, "B2GP-PLYP-D3(BJ)": 12.02, "CCSD(T)": 11.97}, {"member": "e⁻ + IrBr(CO) → Ir(CO)⁺ + Br + 2 e⁻ (X = Br)", "ωB97M-V": 11.3, "PBE0-D3(BJ)": 11.55, "r²SCAN-D4": 11.73, "B2GP-PLYP-D3(BJ)": 11.52, "CCSD(T)": 11.44}, {"member": "e⁻ + IrI(CO) → Ir(CO)⁺ + I + 2 e⁻ (X = I)", "note": "The methods disagree on the spin of IrI(CO): the singlet is lower in B2GP-PLYP-D3(BJ), by up to 0.19 eV. The relaxed IrI(CO) is taken as the triplet in every method.", "ωB97M-V": 10.74, "PBE0-D3(BJ)": 11.01, "r²SCAN-D4": 11.18, "B2GP-PLYP-D3(BJ)": 10.98, "CCSD(T)": 10.86}, {"member": "e⁻ + Ir(acac)(CO) → Ir(CO)⁺ + acac + 2 e⁻ (X = acac, acetylacetonato)", "ωB97M-V": 11.92, "PBE0-D3(BJ)": 12.15, "r²SCAN-D4": 12.46, "B2GP-PLYP-D3(BJ)": 12.46}, {"member": "e⁻ + Ir(hfac)(CO) → Ir(CO)⁺ + hfac + 2 e⁻ (X = hfac, hexafluoroacetylacetonato)", "ωB97M-V": 12.08, "PBE0-D3(BJ)": 12.32, "r²SCAN-D4": 12.63, "B2GP-PLYP-D3(BJ)": 12.66}, {"member": "e⁻ + Ir(thd)(CO) → Ir(CO)⁺ + thd + 2 e⁻ (X = thd, 2,2,6,6-tetramethyl-3,5-heptanedionato)", "ωB97M-V": 12.04, "PBE0-D3(BJ)": 12.27, "r²SCAN-D4": 12.57, "B2GP-PLYP-D3(BJ)": 12.6}, {"member": "e⁻ + Ir(Me-amd)(CO) → Ir(CO)⁺ + Me-amd + 2 e⁻ (X = Me-amd, N,N'-dimethylacetamidinato)", "ωB97M-V": 11.85, "PBE0-D3(BJ)": 12.07, "r²SCAN-D4": 12.22, "B2GP-PLYP-D3(BJ)": 12.53}, {"member": "e⁻ + Ir(iPr-amd)(CO) → Ir(CO)⁺ + iPr-amd + 2 e⁻ (X = iPr-amd, N,N'-diisopropylacetamidinato)", "ωB97M-V": 12.01, "PBE0-D3(BJ)": 12.22, "r²SCAN-D4": 12.37, "B2GP-PLYP-D3(BJ)": 12.72}], "agreement": {"margin": 0.05, "all methods": {"on_each_member's_sign": {"agree": 17, "disagree": 0}, "on_each_pair's_order": {"agree": 116, "disagree": 10, "too_close_to_tell": 10}}, "PBE0-D3(BJ) against ωB97M-V": {"on_each_member's_sign": {"agree": 17, "disagree": 0}, "on_each_pair's_order": {"agree": 128, "disagree": 0, "too_close_to_tell": 8}, "mean_difference": 0.216, "mean_absolute_difference_as_percent_of_the_mean_size": 1.9, "mean_absolute_difference_in_changes_between_members_as_percent_of_their_mean_size": 8.4}, "r²SCAN-D4 against ωB97M-V": {"on_each_member's_sign": {"agree": 17, "disagree": 0}, "on_each_pair's_order": {"agree": 125, "disagree": 1, "too_close_to_tell": 10}, "mean_difference": 0.419, "mean_absolute_difference_as_percent_of_the_mean_size": 3.6, "mean_absolute_difference_in_changes_between_members_as_percent_of_their_mean_size": 14.0}, "B2GP-PLYP-D3(BJ) against ωB97M-V": {"on_each_member's_sign": {"agree": 17, "disagree": 0}, "on_each_pair's_order": {"agree": 120, "disagree": 7, "too_close_to_tell": 9}, "mean_difference": 0.465, "mean_absolute_difference_as_percent_of_the_mean_size": 4.0, "mean_absolute_difference_in_changes_between_members_as_percent_of_their_mean_size": 36.0}, "CCSD(T) against ωB97M-V": {"on_each_member's_sign": {"agree": 9, "disagree": 0}, "on_each_pair's_order": {"agree": 32, "disagree": 2, "too_close_to_tell": 2}, "mean_difference": 0.274, "mean_absolute_difference_as_percent_of_the_mean_size": 2.4, "mean_absolute_difference_in_changes_between_members_as_percent_of_their_mean_size": 28.2}}}, {"quantity": "the threshold at 0 K of dissociative attachment, with the electron on what remains, in eV", "methods_and_checks": ["A threshold is the least energy that an electron has to bring for the parts at rest, with no barrier or resonance calculated, and a negative one means that the step gives out energy. Single points in PySCF, in a triple-zeta basis with diffuse functions (quadruple zeta for CCSD(T)), on ωB97X-D3(BJ) structures, with a shared spin–orbit shift and, unless the value is vertical, zero-point energy. A member may never have been made. Each ion has the lowest form that any start reached. Other isomers weren't searched for, and may lie lower. Thresholds of attachment aren't checked against measurements."], "members": [{"member": "e⁻ + IrCp(CO) → Ir(CO)⁻ + Cp (X = Cp)", "note": "ωB97M-V is 0.53 eV from CCSD(T) for this value, so the main value is unsure. The singlet of IrCp(CO) lies too close to its triplet to be sure of its spin.", "ωB97M-V": 2.28, "PBE0-D3(BJ)": 2.02, "r²SCAN-D4": 1.94, "B2GP-PLYP-D3(BJ)": 1.76, "CCSD(T)": 1.75}, {"member": "e⁻ + Ir(MeCp)(CO) → Ir(CO)⁻ + MeCp (X = MeCp, methylcyclopentadienyl)", "note": "The singlet of Ir(MeCp)(CO) lies too close to its triplet to be sure of its spin.", "ωB97M-V": 2.27, "PBE0-D3(BJ)": 2.01, "r²SCAN-D4": 1.93, "B2GP-PLYP-D3(BJ)": 1.79}, {"member": "e⁻ + Ir(EtCp)(CO) → Ir(CO)⁻ + EtCp (X = EtCp, ethylcyclopentadienyl)", "note": "The singlet of Ir(EtCp)(CO) lies too close to its triplet to be sure of its spin.", "ωB97M-V": 2.31, "PBE0-D3(BJ)": 2.05, "r²SCAN-D4": 1.97, "B2GP-PLYP-D3(BJ)": 1.84}, {"member": "e⁻ + Ir(C5Me5)(CO) → Ir(CO)⁻ + C5Me5 (X = C5Me5, pentamethylcyclopentadienyl)", "note": "The singlet of Ir(C5Me5)(CO) lies too close to its triplet to be sure of its spin.", "ωB97M-V": 2.38, "PBE0-D3(BJ)": 2.11, "r²SCAN-D4": 2.05, "B2GP-PLYP-D3(BJ)": 2.04}, {"member": "e⁻ + Ir(allyl)(CO) → Ir(CO)⁻ + allyl (X = allyl, allyl)", "note": "ωB97M-V is 0.40 eV from CCSD(T) for this value, so the main value is unsure.", "ωB97M-V": 1.99, "PBE0-D3(BJ)": 1.77, "r²SCAN-D4": 1.6, "B2GP-PLYP-D3(BJ)": 1.66, "CCSD(T)": 1.58}, {"member": "e⁻ + IrH(CO) → Ir(CO)⁻ + H (X = H)", "note": "ωB97M-V is 0.37 eV from CCSD(T) for this value, so the main value is unsure.", "ωB97M-V": 1.74, "PBE0-D3(BJ)": 1.5, "r²SCAN-D4": 1.52, "B2GP-PLYP-D3(BJ)": 1.22, "CCSD(T)": 1.37}, {"member": "e⁻ + IrMe(CO) → Ir(CO)⁻ + CH3 (X = Me)", "note": "ωB97M-V is 0.39 eV from CCSD(T) for this value, so the main value is unsure.", "ωB97M-V": 1.35, "PBE0-D3(BJ)": 1.2, "r²SCAN-D4": 1.08, "B2GP-PLYP-D3(BJ)": 0.94, "CCSD(T)": 0.96}, {"member": "e⁻ + Ir(SiH3)(CO) → Ir(CO)⁻ + SiH3 (X = SiH3, silyl)", "ωB97M-V": 1.82, "PBE0-D3(BJ)": 1.63, "r²SCAN-D4": 1.57, "B2GP-PLYP-D3(BJ)": 1.54, "CCSD(T)": 1.48}, {"member": "e⁻ + IrF(CO) → Ir(CO)⁻ + F (X = F)", "note": "ωB97M-V is 0.70 eV from CCSD(T) for this value, so the main value is unsure. The spin–orbit shift, which is only rough for a transition metal's ions, is 0.42 eV for this value.", "ωB97M-V": 3.35, "PBE0-D3(BJ)": 3.0, "r²SCAN-D4": 3.06, "B2GP-PLYP-D3(BJ)": 2.54, "CCSD(T)": 2.65}, {"member": "e⁻ + IrCl(CO) → Ir(CO)⁻ + Cl (X = Cl)", "note": "ωB97M-V is 0.76 eV from CCSD(T) for this value, so the main value is unsure. The spin–orbit shift, which is only rough for a transition metal's ions, is 0.38 eV for this value.", "ωB97M-V": 2.61, "PBE0-D3(BJ)": 2.32, "r²SCAN-D4": 2.25, "B2GP-PLYP-D3(BJ)": 1.78, "CCSD(T)": 1.85}, {"member": "e⁻ + IrBr(CO) → Ir(CO)⁻ + Br (X = Br)", "note": "ωB97M-V is 0.68 eV from CCSD(T) for this value, so the main value is unsure.", "ωB97M-V": 2.0, "PBE0-D3(BJ)": 1.8, "r²SCAN-D4": 1.72, "B2GP-PLYP-D3(BJ)": 1.28, "CCSD(T)": 1.32}, {"member": "e⁻ + IrI(CO) → Ir(CO)⁻ + I (X = I)", "note": "The methods disagree on the spin of IrI(CO): the singlet is lower in B2GP-PLYP-D3(BJ), by up to 0.19 eV. The relaxed IrI(CO) is taken as the triplet in every method. ωB97M-V is 0.69 eV from CCSD(T) for this value, so the main value is unsure.", "ωB97M-V": 1.44, "PBE0-D3(BJ)": 1.26, "r²SCAN-D4": 1.17, "B2GP-PLYP-D3(BJ)": 0.74, "CCSD(T)": 0.75}, {"member": "e⁻ + Ir(acac)(CO) → Ir(CO)⁻ + acac (X = acac, acetylacetonato)", "ωB97M-V": 2.62, "PBE0-D3(BJ)": 2.39, "r²SCAN-D4": 2.45, "B2GP-PLYP-D3(BJ)": 2.22}, {"member": "e⁻ + Ir(hfac)(CO) → Ir(CO)⁻ + hfac (X = hfac, hexafluoroacetylacetonato)", "ωB97M-V": 2.78, "PBE0-D3(BJ)": 2.56, "r²SCAN-D4": 2.62, "B2GP-PLYP-D3(BJ)": 2.42}, {"member": "e⁻ + Ir(thd)(CO) → Ir(CO)⁻ + thd (X = thd, 2,2,6,6-tetramethyl-3,5-heptanedionato)", "ωB97M-V": 2.74, "PBE0-D3(BJ)": 2.52, "r²SCAN-D4": 2.56, "B2GP-PLYP-D3(BJ)": 2.36}, {"member": "e⁻ + Ir(Me-amd)(CO) → Ir(CO)⁻ + Me-amd (X = Me-amd, N,N'-dimethylacetamidinato)", "ωB97M-V": 2.55, "PBE0-D3(BJ)": 2.32, "r²SCAN-D4": 2.21, "B2GP-PLYP-D3(BJ)": 2.29}, {"member": "e⁻ + Ir(iPr-amd)(CO) → Ir(CO)⁻ + iPr-amd (X = iPr-amd, N,N'-diisopropylacetamidinato)", "ωB97M-V": 2.71, "PBE0-D3(BJ)": 2.47, "r²SCAN-D4": 2.37, "B2GP-PLYP-D3(BJ)": 2.48}], "agreement": {"margin": 0.05, "all methods": {"on_each_member's_sign": {"agree": 17, "disagree": 0}, "on_each_pair's_order": {"agree": 116, "disagree": 10, "too_close_to_tell": 10}}, "PBE0-D3(BJ) against ωB97M-V": {"on_each_member's_sign": {"agree": 17, "disagree": 0}, "on_each_pair's_order": {"agree": 128, "disagree": 0, "too_close_to_tell": 8}, "mean_difference": -0.236, "mean_absolute_difference_as_percent_of_the_mean_size": 10.3, "mean_absolute_difference_in_changes_between_members_as_percent_of_their_mean_size": 8.5}, "r²SCAN-D4 against ωB97M-V": {"on_each_member's_sign": {"agree": 17, "disagree": 0}, "on_each_pair's_order": {"agree": 125, "disagree": 1, "too_close_to_tell": 10}, "mean_difference": -0.286, "mean_absolute_difference_as_percent_of_the_mean_size": 12.5, "mean_absolute_difference_in_changes_between_members_as_percent_of_their_mean_size": 13.4}, "B2GP-PLYP-D3(BJ) against ωB97M-V": {"on_each_member's_sign": {"agree": 17, "disagree": 0}, "on_each_pair's_order": {"agree": 120, "disagree": 7, "too_close_to_tell": 9}, "mean_difference": -0.473, "mean_absolute_difference_as_percent_of_the_mean_size": 20.6, "mean_absolute_difference_in_changes_between_members_as_percent_of_their_mean_size": 35.8}, "CCSD(T) against ωB97M-V": {"on_each_member's_sign": {"agree": 9, "disagree": 0}, "on_each_pair's_order": {"agree": 32, "disagree": 2, "too_close_to_tell": 2}, "mean_difference": -0.541, "mean_absolute_difference_as_percent_of_the_mean_size": 26.2, "mean_absolute_difference_in_changes_between_members_as_percent_of_their_mean_size": 27.7}}}]}